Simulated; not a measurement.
{"formula": "Ti3TaN4", "space_group": "Pm-3m", "property": "dilute substitutional solute", "of": {"solute": "Al"}, "method": {"name": "r²SCAN supercell, relaxed in a fixed cell and corrected for its strain", "program": "dft", "known_error": "In pure non-magnetic metals, plain r²SCAN missed 22 measured heats of solution by 0.13 eV on average and up to 0.5, 32 changes of volume by 0.6 Å³ and up to 3.8, with transition metals' the worst, and 18 bindings with a vacancy by 0.07 eV and up to 0.2, and all three heats at saturation were 0.3 to 0.7 eV too high; no compound was checked."}, "notes": ["One atom of Al took the place of one of Ta or Ti or N in a supercell of 72 atoms that repeats every 9.6 Å, and the atoms were relaxed in the fixed cell. Each of four unlike sites was calculated.", "No site between the atoms was calculated. Each relaxation kept its starting symmetry, so a lower form with less would have been missed. Zero-point motion and the entropy of vibrations are left out.", "An element's sites are numbered in the order in which the structure lists them.", "The values leave out spin–orbit coupling."], "values": {"replaces": "Ta", "heat_of_solution_from_its_element_eV": -1.6, "chemical_potential_of_the_replaced_atom_for_that_heat_from_its_element_eV": -1.56, "heat_of_solution_at_saturation_eV": 0.51, "change_of_volume_Å3_per_solute_atom": -4.9}, "structure": {"cell": {"a": 4.28}, "sites": [["Ti", "3c", 0, 0.5, 0.5], ["Ta", "1a", 0, 0, 0], ["N", "1b", 0.5, 0.5, 0.5], ["N", "3d", 0.5, 0, 0]], "relaxed_in": "r²SCAN", "starting_structure": "an ordered model of a disordered alloy, made by putting other elements into a structure from the Materials Project or the Crystallography Open Database and relaxing it with the learned potential PET-OMat"}, "ground_state": {"method": "r²SCAN", "program": "dft", "energy_above_hull_meV_per_atom": 64, "magnetic_order": "none"}, "notes_on_the_results": {"notes": ["Its heat of solution on Ta is −1.60 eV, counted from fcc Al (space group Fm-3m), so dissolving it gives off heat. That is for the growth of the host that favours the solute most, with a chemical potential, counted from the element at 0 K, of −1.56 eV for Ta, in equilibrium with solid TiN from the Materials Project and solid TiTa₉N₁₂ from our own calculations. It would be −1.14 eV on Ti, 5.99 eV on N1 and 6.83 eV on N2, in the growth that favours each. So those differences aren't site preferences. In a growth in which the host is poorest in Ta, the Al prefers the site of Ta to that of Ti by 0.46 eV. In a growth in which the host is poorest in Ti, the Al prefers the site of Ta to that of Ti by 0.46 eV. In a growth in which the host is poorest in N, the Al prefers the site of Ta to that of Ti by 0.46 eV. At saturation the heat on Ta is 0.51 eV, with chemical potentials, counted from the elements at 0 K, of −0.93 eV for Al and −0.39 eV for Ta, in equilibrium with solid TiN from the Materials Project and solid AlN from the Materials Project. The higher that is, the less dissolves. The host lies 64 meV per atom above its competing phases, which set the chemical potentials. Its own atoms' are on average that much higher, and one element's may be several times that, which would shift the heats.", "Relaxing moves the nearest atoms: 6 N by 0.09 Å inwards on average. By the cell's stress and the host's bulk modulus, each atom of Al would shrink the crystal by 4.9 Å³, or 50% of a mean atom's volume. For the fixed cell's strain, 0.02 eV has been taken off its energy there. No moment was put on the solute."]}, "run_times": {"this_property": ["Choice of a supercell: 3 s on 16 vCPUs (AMD EPYC).", "r²SCAN single point, 11 runs: from 21 s (8 atoms, 1,944 k-points) to 5.0 min (72 atoms, 6×6×6 k-mesh) on 16 vCPUs, summing to 16 min.", "r²SCAN relaxation in a fixed cell, 8 runs (72 atoms, 3×3×3 k-mesh): from 21 s to 48 s (both of those: 4 steps) on 16 vCPUs (AMD EPYC), summing to 4.7 min.", "Together these used 5.6 vCPU-hours.", "Its runs, timed or not, include those on the perfect crystal, but not any shared ones behind its elements' energies and its competing phases."]}}